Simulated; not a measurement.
{"formula": "C14H26N2O12Zn", "space_group": "P-1", "property": "effective masses", "method": {"name": "r²SCAN+rVV10 without spin–orbit coupling or phonons, as the bare bands' conductivity masses, averaged over each edge's carriers at 300 K", "program": "The DFT code and BoltzTraP2 26.3.1"}, "notes": ["A carrier's mass is the harmonic mean over directions.", "The distance to the next band is the least at one k-point, among the states within 0.1 eV of the edge.", "A density-of-states mass gives the effective density of states at 300 K, and can lie under the conductivity mass where a band isn't parabolic.", "Values are capped at 50 mₑ. A heavier mass is only rough, and the interpolation's noise can make it far too light.", "Coordinates of k are in the reciprocal axes of the conventional cell.", "The remaining notes are on the crystal's structure and ground state.", "The gap in r²SCAN+rVV10 is typically 20 to 30% too narrow, by our tests."], "caution": "Some of these results are doubtful; see the notes after them.", "structure": {"cell": {"a": 6.74, "b": 7.759, "c": 9.667, "alpha": 79.62, "beta": 86.19, "gamma": 71.97}, "sites": [["N", "2i", 0.0388, 0.8066, 0.188], ["H", "2i", 0.0759, -0.0158, 0.6957], ["H", "2i", 0.1064, 0.1851, 0.4752], ["H", "2i", 0.1223, 0.357, 0.299], ["H", "2i", 0.145, 0.5798, 0.0892], ["H", "2i", 0.2412, 0.0893, 0.1724], ["H", "2i", 0.2418, 0.1961, 0.0182], ["H", "2i", 0.3093, 0.7663, 0.8671], ["H", "2i", 0.3996, 0.8166, 0.997], ["H", "2i", 0.3815, 0.3817, 0.8395], ["H", "2i", 0.4022, 0.9058, 0.4069], ["H", "2i", 0.4176, 0.3694, 0.6092], ["H", "2i", 0.4463, 0.1739, 0.8128], ["H", "2i", 0.5016, 0.0537, 0.3318], ["Zn", "1a", 0, 0, 0], ["C", "2i", 0.0081, 0.5638, 0.4348], ["C", "2i", 0.0293, 0.1317, 0.6916], ["C", "2i", 0.047, 0.2465, 0.5676], ["C", "2i", 0.0787, 0.5009, 0.3082], ["C", "2i", 0.0923, 0.6254, 0.1888], ["C", "2i", 0.3972, 0.6462, 0.6458], ["C", "2i", 0.4527, 0.4946, 0.5625], ["O", "2i", 0.1497, 0.1591, 0.0936], ["O", "2i", 0.2923, 0.8652, 0.9237], ["O", "2i", 0.3512, 0.6036, 0.774], ["O", "2i", 0.4005, 0.8045, 0.5879], ["O", "2i", 0.4038, 0.2521, 0.8855], ["O", "2i", 0.4225, 0.9728, 0.3131]], "relaxed_in": "r²SCAN+rVV10", "starting_structure": "a measured one from the Crystallography Open Database"}, "values": {"electron_mass_mₑ": 5.6, "electron_masses_by_direction_mₑ": {"along a": 1.9, "at 11° from [01−1]": 48, "at 17° from [011]": "over 50"}, "electron_density_of_states_mass_mₑ": 8.7, "effective_density_of_conduction_states_at_300_K_per_cm3": 6.5e+20, "conduction_bottom_at": "zone-boundary point k = (0.5, 0.5, 0.5)", "distance_to_the_next_conduction_band_eV": 0.65, "hole_mass_mₑ": 16, "hole_masses_by_direction_mₑ": {"at 16° from [01−1]": 10, "at 24° from the normal to the ac plane": 14, "at 16° from a": "over 50"}, "hole_density_of_states_mass_mₑ": 8.5, "effective_density_of_valence_states_at_300_K_per_cm3": 6.2e+20, "valence_top_at": "zone-boundary point k = (0.5, 0, 0.5)", "distance_to_the_next_valence_band_eV": 0.25}, "ground_state": {"method": "r²SCAN+rVV10", "program": "dft", "energy_above_hull_meV_per_atom": 115, "magnetic_order": "none"}, "notes_on_the_results": {"notes": ["Electrons, whose edge lies at the zone-boundary point k = (0.5, 0.5, 0.5): 1.94 mₑ along a, 47.9 at 11° from [01−1] and 410 at 17° from [011], with a harmonic mean of 5.57. Their density-of-states mass, with all bands and valleys, is 8.73 mₑ. At the edge's own wavevector, the next band lies 0.88 eV higher. Among the states within 0.1 eV of the edge, that vertical distance falls to about 0.65 eV.", "Holes, whose edge lies at the zone-boundary point k = (0.5, 0, 0.5): 10.1 mₑ at 16° from [01−1], 14.0 at 24° from the normal to the ac plane and 59 at 16° from a, with a harmonic mean of 16.0. Their density-of-states mass, with all bands and valleys, is 8.50 mₑ. At the edge's own wavevector, the next band lies 0.33 eV lower. Among the states within 0.1 eV of the edge, that vertical distance falls to about 0.25 eV.", "HSE06 puts the valence top near k = (0.25, 0, 0.25), so the holes' masses may differ from these.", "The remaining notes are on the crystal's structure and ground state.", "Its volume ends 6% smaller than in the measured structure from which it began. The calculation leaves out thermal and zero-point expansion."], "on_the_method": {"known_error": "We have no test on bands as narrow as its electrons' and holes', whose masses depend strongly on the functional, and whose real carriers often hop as small polarons."}}, "run_times": {"this_property": ["r²SCAN+rVV10 single point with band energies, 4 runs (55 atoms, 24 k-points): from 16 s (bands at 61 k-points) to 45 s (bands at 320 k-points) on 16 vCPUs (AMD EPYC), summing to 2.2 min.", "BoltzTraP2, band interpolation and Boltzmann transport (55 atoms, 5 bands, 317 irreducible k-points): 3 s on 4 vCPUs (Intel Xeon).", "Together these used 36 vCPU-minutes."]}}